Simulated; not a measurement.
{"formula": "CaY2O4", "space_group": "Cmcm", "property": "point defect", "of": {"defect": "F on O's site", "site": ["O", "4c", 0, 0.4673, 0.25]}, "method": {"name": "r²SCAN supercell at one k-point, searched from several starting structures in PBEsol, corrected for its size, and set against HSE06's band edges", "program": "VASP 6.6.1, with our DFT code for the band edges and the permittivity, and pydefect 0.10.1 for the correction"}, "notes": ["Charges from +1 to −1 were calculated, in a supercell of 70 atoms whose images lie 9.9 Å apart. There, at one mean-value k-point, away from Γ, VASP relaxed twelve defect structures with PBEsol, and then, with r²SCAN, the best at each charge that the defect held. A relaxation stops, often at its first step in the second functional, once it is predicted to gain under 4 meV more in the first or 8 meV in the second, and that gain is counted. One that runs out of steps may have up to 50 meV left. The size correction (after Kumagai and Oba) uses a static permittivity of 17 to 45 by axis. Of three sites it is on the one that is lowest at a charge of +1, by 0.22 and 0.57 eV in PBEsol. Its other charges were started only there, and on another site its levels may differ.", "The remaining notes are on the crystal's structure and ground state.", "The gap in r²SCAN is typically 20 to 30% too narrow, by our tests."], "caution": "Some of these results are doubtful; see the notes after them.", "structure": {"cell": {"a": 3.299, "b": 10.991, "c": 10.884}, "sites": [["Ca", "4c", 0, 0.1122, 0.25], ["Y", "8f", 0, 0.3677, 0.0745], ["O", "4a", 0, 0, 0], ["O", "4c", 0, 0.4673, 0.25], ["O", "8f", 0, 0.2673, 0.6133]], "relaxed_in": "r²SCAN", "starting_structure": "a calculated one from the Materials Project"}, "values": {"host_band_gap_eV": 4.72, "stable_charges": [1, 0], "further_charges_may_be_stable": true, "transition_levels": [{"charges": "+1/0", "above_valence_band_eV": 4.7, "below_conduction_band_eV": 0.02, "kind": "shallow donor"}], "formation_energy_with_fermi_level_at_valence_band_top_eV": {"+1": -4.23, "0": 0.47}, "formation_energy_with_fermi_level_in_mid_gap_eV": -1.87, "growth_for_these_energies": {"favours_the_defect": "most", "chemical_potentials_from_elements_at_0_K_eV": {"F": -6.37, "O": -6.44}, "in_equilibrium_with": ["the phases into which the crystal would decompose, in its place", "elemental Ca", "solid CaO from the Materials Project", "solid CaF₂ from the Materials Project"]}}, "ground_state": {"method": "r²SCAN", "program": "our DFT code", "energy_above_hull_meV_per_atom": 74, "magnetic_order": "none"}, "notes_on_the_results": {"notes": ["Aligned by the mean electrostatic potential, HSE06's valence-band top lies 0.74 eV below r²SCAN's, and its conduction-band bottom 0.28 eV above r²SCAN's, whose gap is 3.70 eV with the supercell's settings. Unless it is said below, a deep level stays put while those edges move, so its depth changes by that edge's shift.", "The level (+1/0) is shallow: no deeper state of its electron was found by a search that began in PBEsol, and a hydrogen-like model with a calculated band mass of 0.81 free-electron masses binds it by roughly 0.019 eV.", "At a charge of +1, it has 2 Y at 2.35 Å and 2 Ca at 2.41 Å, where O had 2 Y at 2.20 Å and 2 Ca at 2.29 Å.", "These energies put the crystal 74 meV per atom above its competing phases of other formulas, so it is taken as level with them, which narrows the chemical potentials' range or fixes them.", "At a charge of −1 the extra electrons spread widely from each of the search's usual starting structures that settled in PBEsol, whose conduction band lies too low. So four distorted starting structures were relaxed again at a k-point where that band lies 0.67 eV higher. None gave a settled structure with those electrons localised in the gap. A DX centre isn't ruled out.", "F₂ and O₂ are taken as no richer than at 1000 K and 1 bar, and all else is at 0 K. With the Fermi level less than 4.23 eV above the valence-band top its energy is below zero, so it would form until it had pushed the Fermi level back. No growth is in equilibrium with so unstable a crystal. Its own atoms' chemical potentials are on average 0.07 eV higher than those that are used, and one element's may be many times that, which would shift the formation energies, but not the levels.", "Only the nearest neighbours are listed, so longer bonds may be left out. HSE06 often makes so wide a gap too narrow, by a few tenths of an eV or, in the widest, by over 2 eV, so levels may lie further from one edge or both than is given, and one just inside the true gap may be missed. The edges' error also passes into the formation energies of charged states, and of those with a shallow or localised carrier.", "The remaining notes are on the crystal's structure and ground state.", "Another structure of this formula, one from the Materials Project in space group Fd-3m, lies 17 meV per atom below the crystal."], "on_the_method": {"known_error": "Twenty donors' levels were 0.15 eV from measured ones on average, but the seven deeper than 0.1 eV were 0.4 off and the worst 1.4; formation energies were 0.5 eV off for Schottky and Frenkel pairs, nearly all in halides, and a like calculation of neutral oxygen vacancies was 0.8 eV off."}}, "run_times": {"this_property": ["Our DFT code, r²SCAN single point (14 atoms, 81 k-points): 7 s on 4 vCPUs (AMD EPYC).", "Our DFT code, HSE06 single point (14 atoms, 24 k-points): 10 s on 16 vCPUs (AMD EPYC).", "Our DFT code, r²SCAN single point with band energies (14 atoms, 96 k-points, bands at 4 k-points): 7 s on 4 vCPUs (AMD EPYC).", "Our DFT code, r²SCAN DFPT Γ-point phonons, permittivity and Born charges with their ground state (14 atoms, 81 k-points, further k-points of its own for the field's response): 35 s on 16 vCPUs (AMD EPYC).", "pydefect, finite-size charge corrections, 14 runs: 2 to 3 s each on 4 vCPUs (AMD EPYC), summing to 38 s.", "Its runs, timed or not, include those on the perfect crystal, and any on an element, but not those behind its hull of competing phases."]}}